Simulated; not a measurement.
{"formula": "MoS2", "space_group": "P6_3/mmc", "property": "point defect", "of": {"defect": "Li on Mo's site"}, "method": {"name": "DD-RSH-CAM supercell at one k-point, with the atoms relaxed from where r²SCAN+rVV10 left them after a search in PBEsol, and corrected for its size, with r²SCAN+rVV10's changes of energy in a larger supercell of 114 atoms", "program": "VASP 6.6.1, with our DFT code for the band gap and the permittivities, our DFT code for the step to the valence-band top and the gap's change on relaxing, and pydefect 0.10.1 for the correction", "known_error": "This sort of defect wasn't checked systematically, but donors' levels deeper than 0.1 eV were 0.4 eV from measured ones on average, and anion vacancies' 0.2 eV; those tests had no larger supercell and no relaxation in the hybrid. This method failed a later check on impurities of many sorts, though it would have passed without the cases in Ge. It missed 6 of 24 measured levels, and we allowed at most a fifth. With each missed one put at a band edge, it was off by 19% of the gap on average, and a guess of mid-gap by 28%. That leaves out 82 more, which it hadn't settled or hadn't been run for. Of the 17 in hosts other than Ge it missed 3, and was off by 14%, against that guess's 25%. Any check of this hybrid's levels against measurement, here or in the notes, used r²SCAN's step from the supercell's highest filled level to the valence-band top. None was repeated with the hybrid's own step, which is used here. That step is calculated in our DFT code, and is taken to be the same in VASP."}, "notes": ["Charges from +1 to −3 were calculated, in a supercell of 54 atoms whose images lie 9.5 Å apart. There, at one mean-value k-point, away from Γ, VASP relaxed 20 defect structures with PBEsol, and then, with r²SCAN+rVV10, the best at each charge that the defect held. A relaxation stops, often at its first step in the second functional, once it is predicted to gain under 4 meV more in the first or 8 meV in the second, and that gain is counted. One that runs out of steps may have up to 50 meV left. The size correction (after Kumagai and Oba) uses a static permittivity of 5.8 to 14.8 by axis.", "Each charge's spin was chosen at a k-point that splits degenerate levels, and in PBEsol unless another came close there, so a higher one may be the true one. Only the nearest neighbours are listed, so longer bonds may be left out."], "caution": "Some of these results are doubtful; see the notes after them.", "values": {"host_band_gap_eV": 1.34, "stable_charges": [0, -1, -2], "further_charges_may_be_stable": true, "transition_levels": [{"charges": "0/-1", "above_valence_band_eV": 0.15, "below_conduction_band_eV": 1.2}, {"charges": "-1/-2", "above_valence_band_eV": 0.91, "below_conduction_band_eV": 0.44}], "capture_of_a_carrier": {"charge_before": -2, "captures": "hole", "zero_phonon_line_eV": 0.91, "relaxation_energy_eV": 0.04, "mean_phonon_energy_meV": null, "huang_rhys_factor": null, "classical_barrier_to_nonradiative_capture_eV": null, "emission_peak_if_radiative_eV": 0.86, "emission_width_at_300_K_eV": 0.11}}, "structure": {"cell": {"a": 3.173, "c": 12.435}, "sites": [["Mo", "2c", "1/3", "2/3", 0.25], ["S", "4f", "1/3", "2/3", 0.6249]], "relaxed_in": "r²SCAN+rVV10", "starting_structure": "a measured one from the Crystallography Open Database"}, "ground_state": {"method": "r²SCAN+rVV10", "program": "our DFT code", "energy_above_hull_meV_per_atom": 0, "magnetic_order": "none"}, "notes_on_the_results": {"notes": ["VASP then relaxed the perfect cell and five of the defect's structures in DD-RSH-CAM, on the same lattice but without dispersion forces. The perfect cell's atoms moved by up to 0.02 Å, which gained 0.23 eV, and the defect's structures were given the same moves beforehand. The valence-band top is the perfect cell's highest level, moved by DD-RSH-CAM's own step from its k-point to the true top. The gap of 1.34 eV is DD-RSH-CAM's by our DFT code on r²SCAN's structure, less the 0.14 eV by which relaxing narrowed it in the crystal's own cell. The step from the perfect cell's highest filled level to the valence-band top is 0.35 eV, by two DD-RSH-CAM runs in our DFT code: the relaxed perfect supercell at its one k-point, and the crystal's own cell on a k-mesh, with its atoms given that part of the supercell's moves which keeps the crystal's symmetry. Having only one k-point shifts that level, usually downwards through the exact exchange, and counting the step from it cancels that error. DD-RSH-CAM's share of exact exchange falls from 100% at short range to 8% at long range, which is the inverse of the crystal's electronic permittivity, and is half way between at 0.3 Å. Where a band edge is made of d levels whose shell isn't full, DD-RSH-CAM's gap can be far too wide: by 1 to 3 eV in the monoxides from MnO to NiO (Liu et al., 2020, J. Phys.: Condens. Matter 32, 015502). In our tests it is 0.7 eV too wide in TiO₂, whose shell is empty, and in LiCoO₂, whose cobalt has no moment, it is 6.5 eV where HSE06 gives 4.2.", "With r²SCAN+rVV10, VASP also relaxed the states that are stable or nearly so in a larger supercell, of 114 atoms whose images lie 13.8 Å apart, and corrected them likewise. That changed their energies by −0.02 eV at 0, −0.10 eV at −1, −0.17 eV at −2 and −0.14 eV at −3. DD-RSH-CAM wasn't run in that cell, and its energies at those charges are given the same changes.", "Not every state passed its checks in the larger supercell: at a charge of +1, a filled level lies too near an empty one there to be sure that it holds its electrons. So that cell gives no settled energy at a charge of +1. Any figure for that charge is only rough, and takes its change from the nearest states that passed, as −0.02 eV at +1.", "As the Fermi level rises through the gap, the defect's charge goes from 0 to −1, then −2. (0/−1) lies 0.15 eV above the valence-band top and 1.20 eV below the conduction-band bottom. (−1/−2) lies 0.91 eV above the valence-band top and 0.44 eV below the conduction-band bottom. It isn't known whether the defect can turn positive.", "At a charge of −2, with one unpaired electron and 89% of the atoms' spin on six Mo, it has 6 S at 2.45 Å, where Mo had 6 S at 2.39 Å. At a charge of −1, with two unpaired electrons and 62% of the atoms' spin on three Mo, it has 6 S at 2.45 to 2.47 Å, where Mo had 6 S at 2.39 Å. At a charge of 0, with one unpaired electron and 75% of the atoms' spin on four Mo, it has 6 S at 2.46 Å, where Mo had 6 S at 2.39 Å.", "The defect's own relaxation in DD-RSH-CAM gained 0.01 eV at +1, 0.01 eV at 0, 0.01 eV at −1, 0.02 eV at −2 and 0.00 eV at −3.", "At a charge of −2 the defect can capture a hole from the valence-band top, which frees 0.91 eV. The atoms then move, by 0.8 amu^½ Å in mass-weighted distance, and give 0.04 eV to phonons, so the emission peaks at 0.86 eV. They relax too little within the cell for the phonons' energy to be told from noise, but by a classical estimate the band is 0.11 eV wide at half its height at 300 K. As it came, that energy is 31 meV, for a Huang–Rhys factor of 1.5, which is only for information. The two states' parabolas cross 4.2 eV up, which is the classical barrier to capture without light. Any error in DD-RSH-CAM's gap passes into these energies. With so little relaxation the barrier can't be told from noise either. This hybrid's light wasn't checked against measurement.", "Not every starting structure settled in the search for a distortion that traps a hole at a charge of −3, so a lower state at a charge of −2 may have been missed.", "In r²SCAN another spin lay about as low at a charge of 0, −1 and −2. The hybrid wasn't run with that spin, so such a charge may be more stable than it seems here.", "The remaining notes are on the crystal's structure and ground state.", "At its size, the gap in r²SCAN+rVV10 is typically 20 to 40% too narrow, by our tests, and can be under half the real one."]}, "run_times": {"this_property": ["Our DFT code, r²SCAN DFPT permittivity and Born charges with their ground state (6 atoms, 243 k-points, further k-points of its own for the field's response): 32 s on 4 vCPUs (Intel Xeon).", "Our DFT code, RPA@r²SCAN dielectric matrix at one q-point with its ground state (6 atoms, 9 k-points, 973 empty bands, 150 eV screening cutoff): 5 s on 16 vCPUs (AMD EPYC).", "Our DFT code, DD-RSH-CAM single point (6 atoms, 243 k-points): 16 s on 16 vCPUs (AMD EPYC).", "Our DFT code, DD-RSH-CAM's screened stand-in single point with band energies (6 atoms, 243 k-points, bands at 4 k-points): 43 s on 16 vCPUs (AMD EPYC).", "Our DFT code, r²SCAN single point, 2 runs (6 atoms): 4 s (98 k-points) and 9 s (432 k-points) on 4 vCPUs (Intel Xeon).", "Our DFT code, r²SCAN single point with band energies, 4 runs (6 atoms): from 7 s (98 k-points, bands at 8 k-points) to 11 s (98 k-points, bands at 79 k-points) on 4 vCPUs (Intel Xeon), summing to 34 s.", "Our DFT code, HSE06 single point with band energies (6 atoms, 243 k-points, bands at 4 k-points): 47 s on 16 vCPUs (Intel Xeon).", "Our DFT code, r²SCAN DFPT Γ-point phonons, permittivity and Born charges with their ground state (6 atoms, 243 k-points, further k-points of its own for the field's response): 12 s on 16 vCPUs (Intel Xeon).", "pydefect, finite-size charge corrections, 36 runs: 2 to 3 s each on 4 vCPUs, summing to 74 s.", "Our DFT code, DD-RSH-CAM single point of the perfect supercell for the step to the valence-band top (54 atoms, 1 k-point): 26 s on 16 vCPUs (Intel Xeon).", "Our DFT code, DD-RSH-CAM single point with band edges, on the relaxed atoms, for the step to the valence-band top (6 atoms, 162 k-points): 21 s on 16 vCPUs (Intel Xeon).", "Our DFT code, DD-RSH-CAM single point with band edges for the step to the valence-band top (6 atoms, 162 k-points): 17 s on 16 vCPUs (Intel Xeon).", "Its runs, timed or not, include those on the perfect crystal, and the semilocal search for the defect's structures."]}}